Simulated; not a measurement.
{"formula": "La6Ge2PTe3", "space_group": "C2/m", "property": "orbital make-up of the electronic states", "method": {"name": "r²SCAN+rVV10, with Löwdin's projections of the states", "program": "our DFT code", "known_error": "In our tests on 61 crystals, our DFT code and VASP agreed within 0.05 eV on a centre and 1 point on a share nine times in ten, but another choice of orbitals often changes a share by 10 to 60% of itself, and typically moves a centre by 0.1 eV, or by 0.3 for an early metal's d and 0.7 for a metal's p."}, "notes": ["Our DFT code projects the states on free atoms' orbitals, made orthogonal by Löwdin's method, and our own script averages over energy, so counts and shares are approximate.", "A shell's centre is the mean energy of the middle 80% of its filled states, over all its element's atoms, and its marks are the means around their 10% and 90% points. Its count includes its share of the bonds, so a formally empty shell has one too.", "Energies are from the Fermi level, and states are counted down to −12 eV, or −17 for La 5d, Ge 4s, Ge 4p, P 3p, Te 5s and Te 5p. A shell may have gaps between its marks, so its centre is a mean and needn't be a level. Weight in a distant band can pull a mark far out, and the centre too.", "Densities of states are of both spins, and are converged to about 5%, except beside narrow peaks and in dips. Those at the Fermi level are averaged over about 0.1 eV, so beside a steep edge they take in its tail.", "The rest of the states lies in shells that aren't named, such as most elements' outer s, or in no orbital, as between the atoms. Most metals' empty p shells aren't projected on, so their neighbours' counts and shares take in part of that weight.", "The d shell of La is wide enough to take in part of the neighbours' states, so its weight in the filled states and at the Fermi level can be too high.", "The f shell of La is empty in the free atom, so its count is mixed in from other states, and its weight in the filled states and at the Fermi level depends much on the projection.", "These states are calculated without spin–orbit coupling, which would split Te 5p."], "structure": {"cell": {"a": 19.652, "b": 4.447, "c": 9.036, "beta": 104.66}, "sites": [["La", "4i", 0.1599, 0, 0.0966], ["La", "4i", 0.1722, 0, 0.569], ["La", "4i", 0.4941, 0, 0.7673], ["Ge", "4i", 0.3348, 0, 0.6696], ["P", "2a", 0, 0, 0], ["Te", "2c", 0, 0, 0.5], ["Te", "4i", 0.3335, 0, 0.1664]], "relaxed_in": "r²SCAN+rVV10", "starting_structure": "a calculated one from the Alexandria database"}, "values": {"filled_shells": {"La 5d": {"electrons_per_atom": 2.0, "centre_eV": null, "lower_mark_eV": null, "upper_mark_eV": -0.8}, "La 4f": {"electrons_per_atom": 0.2, "centre_eV": -1.86, "lower_mark_eV": -4.8, "upper_mark_eV": -0.6}, "Ge 4s": {"electrons_per_atom": 1.4, "centre_eV": -7.52, "lower_mark_eV": -7.7, "upper_mark_eV": -7.0}, "Ge 4p": {"electrons_per_atom": 3.1, "centre_eV": -1.21, "lower_mark_eV": -2.0, "upper_mark_eV": -0.9}, "P 3p": {"electrons_per_atom": 3.9, "centre_eV": -2.46, "lower_mark_eV": -3.3, "upper_mark_eV": -2.1}, "Te 5s": {"electrons_per_atom": 1.6, "centre_eV": -11.66, "lower_mark_eV": -11.8, "upper_mark_eV": -11.5}, "Te 5p": {"electrons_per_atom": 4.4, "centre_eV": -3.4, "lower_mark_eV": -4.1, "upper_mark_eV": -2.4}}, "states_at_the_fermi_level_per_eV_per_atom": 0.24, "mean_states_per_eV_per_atom_in_ranges_from_the_fermi_level": {"−1.5 to 0 eV": 0.61, "−0.3 to 0 eV": 0.19, "0 to 0.3 eV": 0.35, "0 to 1.5 eV": 0.63}, "shares_at_the_fermi_level_percent": {"La 5d": 74, "La 4f": 9, "Ge 4p": 7, "Te 5p": 5, "P 3p": 1, "the rest": 4}, "states_at_the_fermi_level_per_eV_per_atom_of_its_element": {"La 5d": 0.35, "La 4f": 0.041, "Ge 4s": 0.001, "Ge 4p": 0.1, "P 3p": 0.037, "Te 5s": 0.001, "Te 5p": 0.047}}, "ground_state": {"method": "r²SCAN+rVV10", "program": "our DFT code", "energy_above_hull_meV_per_atom": 1, "magnetic_order": "none"}, "notes_on_the_results": {"notes": ["Part of La 5d lies far down, among the s bands, which pull its lower mark down to −7.6 eV, and can pull its centre too, which comes out at −2.53 eV, so neither is given as a value.", "Within 1.5 eV of the Fermi level the density of states, per eV and atom and averaged over about 0.1 eV, is highest (1.72) at −1.10 eV. It stays above half of that from −1.28 to −0.88 eV. Within 1.5 eV of the Fermi level it is lowest (0.072) at −0.55 eV."]}, "run_times": {"this_property": ["Our DFT code, r²SCAN+rVV10 single point with density of states (12 atoms, 256 k-points, 1,800-point k-mesh for the density of states): 2.2 min on 16 vCPUs (AMD EPYC)."]}}